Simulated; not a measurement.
{"formula": "ZnTe", "space_group": "P6_3mc", "property": "doping limits", "method": {"name": "r²SCAN+rVV10 supercells of the charged native defects, at one k-point, corrected for their size, and set against HSE06's band edges", "program": "VASP 6.6.1, with our DFT code for the band edges and the permittivity, and pydefect 0.10.1 for the correction", "known_error": "Where two crystals' limits differed by 0.75 eV or more, the one with the lower value had reached the higher measured carrier density in 26 of 26 p-type pairs, mostly against three oxides, and 36 of 47 n-type ones, and in wide gaps the limits can be too hopeful by 0.7 eV or more."}, "notes": ["A limit is the Fermi level at which the first of these native defects costs nothing, and says nothing of whether a dopant dissolves or is shallow.", "The remaining notes are on the crystal's structure and ground state.", "A crystal with this formula and space group has been made, but this one began from another, predicted structure, and needn't have the same arrangement of atoms.", "The gap in r²SCAN+rVV10 is typically 20 to 30% too narrow, by our tests.", "With spin–orbit coupling a gap in r²SCAN+rVV10 is usually too narrow, so it needn't be nearer the real one than the gap without."], "caution": "Some of these results are doubtful; see the notes after them.", "values": {"host_band_gap_eV": 2.33, "p_type_limit_above_valence_band_eV": -0.61, "n_type_limit_below_conduction_band_eV": 0.55, "growth_for_these_limits": "the best for each doping"}, "structure": {"cell": {"a": 4.297, "c": 28.127}, "sites": [["Zn", "2a", 0, 0, 0], ["Zn", "2b", "1/3", "2/3", 0.1248], ["Zn", "2b", "1/3", "2/3", 0.3752], ["Zn", "2b", "1/3", "2/3", 0.7499], ["Te", "2a", 0, 0, 0.0936], ["Te", "2b", "1/3", "2/3", 0.2184], ["Te", "2b", "1/3", "2/3", 0.4687], ["Te", "2b", "1/3", "2/3", 0.8438]], "relaxed_in": "r²SCAN+rVV10", "starting_structure": "a guess, made by putting other elements into another crystal's structure, and relaxing or resizing it with learned potentials"}, "ground_state": {"method": "r²SCAN+rVV10", "program": "our DFT code", "energy_above_hull_meV_per_atom": 0, "magnetic_order": "none"}, "notes_on_the_results": {"notes": ["The limits are from vacancies of Zn and Te; interstitial Zn and Te; the antisites Te on Zn and Zn on Te. Of the sites of Zn and Te, only three each were calculated. Net charges are in brackets, with any spin. With its electrons paired, each is taken at its usual charges, or, if it has none, at growing charges of both signs, up to one that is too great for it, and beyond 4 only as far as its ions' full charges lead. Unpaired electrons are tried where one of those states has a level for them. A listed state needn't be the defect's stable one anywhere in the gap, and at a high charge may include carriers that the host traps beside it. The supercell has 112 atoms, and its images lie 11.4 Å apart. There, at one mean-value k-point, away from Γ, VASP relaxed 56 defect structures with PBEsol, and then, with r²SCAN+rVV10, each defect's best at each charge that it held. A relaxation stops, often at its first step in the second functional, once it is predicted to gain under 4 meV more in the first or 8 meV in the second, and that gain is counted. One that runs out of steps may have up to 50 meV left. The size correction (after Kumagai and Oba) uses a static permittivity of 10.2 to 10.3 by axis.", "Aligned by the mean electrostatic potential, HSE06's valence-band top lies 0.26 eV below r²SCAN+rVV10's, and its conduction-band bottom 0.22 eV above r²SCAN+rVV10's, whose gap is 1.85 eV with the supercell's settings. These values leave out spin–orbit coupling, which narrows the ground state's gap by 0.27 eV. The chemical potentials are bounded by the crystal's competing phases, calculated in our DFT code with r²SCAN+rVV10 at 0 K. Any lower form of its own formula is ignored.", "p-type limit: −0.61 eV, counted from the valence-band top into the gap, and so inside the band. Only with the Fermi level there would interstitial Zn (2+) and Te on Zn (2+) cost nothing. This is in the growth that favours p-type doping most, with chemical potentials, counted from the elements at 0 K, of −1.03 eV for Zn and −0.03 eV for Te.", "In that growth, with the Fermi level at the valence-band top, the formation energies, in the order in which the donors would pin it, are 1.21 eV for interstitial Zn (2+), 1.21 eV for Te on Zn (2+), 1.80 eV for the Te vacancy (2+), 1.38 eV for Te on Zn (+, spin 1/2), 3.28 eV for Zn on Te (2+), 2.38 eV for interstitial Zn (+, spin 1/2), 3.07 eV for the Te vacancy (+, spin 1/2) and 3.97 eV for Zn on Te (+, spin 1/2). Interstitial Zn (2+) has 4 Te at 2.65 to 2.69 Å and 6 Zn at 3.10 to 3.19 Å.", "n-type limit: 0.55 eV, counted from the conduction-band bottom into the gap. With the Fermi level there, the Zn vacancy (2−) costs nothing. This is in the growth that favours n-type doping most, with chemical potentials, counted from the elements at 0 K, of 0.00 eV for Zn and −1.07 eV for Te, in equilibrium with elemental Zn.", "In that growth, with the Fermi level at the conduction-band bottom, the formation energies, in the order in which the acceptors would pin it, are −1.09 eV for the Zn vacancy (2−), 0.61 eV for the Te vacancy (2−), 2.01 eV for Zn on Te (4−), 0.52 eV for the Zn vacancy (−, spin 1/2), 1.57 eV for Zn on Te (3−, spin 1/2), 1.07 eV for Zn on Te (2−), 3.06 eV for interstitial Te (2−), 1.61 eV for Zn on Te (−, spin 1/2), 1.73 eV for the Te vacancy (−, spin 1/2) and 3.68 eV for interstitial Te (−, spin 1/2). Where a defect costs more at a greater charge, by these energies it never takes that charge with the Fermi level in the gap. Around the Zn vacancy (2−), its 4 nearest Te (at first 2.63 Å away) move about 0.2 Å inwards.", "Te on Zn (4+), Te on Zn (3+), Zn on Te (4+) and Zn on Te (3+) are left out, since each doesn't hold that charge here, and takes electrons from the valence band or from distant atoms. Whether a defect holds a charge was tested only in PBEsol or r²SCAN, so a state that is left out might be held with the Fermi level between r²SCAN's band edge and HSE06's. The p-type limit lies beyond r²SCAN's own band edge, so such a state could pin the Fermi level sooner. A hole or an electron in a wide orbital that is made of a band's own states is taken to move with that band's edge from r²SCAN to HSE06. The formation energies above include that change, which is 0.44 eV for Zn on Te (4−) and 0.22 eV for Zn on Te (3−, spin 1/2).", "Another form of this crystal is 1 meV per atom lower, so this one may be unstable to a distortion that this supercell can't hold."]}, "run_times": {"this_property": ["Our DFT code, r²SCAN single point, 2 runs (16 atoms): 14 s (27 k-points) and 42 s (162 k-points) on 4 vCPUs (AMD EPYC).", "Our DFT code, r²SCAN single point with band energies (16 atoms, 27 k-points, bands at 32 k-points): 18 s on 16 vCPUs (AMD EPYC).", "Our DFT code, r²SCAN single point with band energies (16 atoms, 27 k-points, bands at 3 k-points): 12 s on 4 vCPUs (AMD EPYC).", "Our DFT code, HSE06 single point with band energies (16 atoms, 27 k-points, bands at 1 k-point): 2.3 min on 16 vCPUs (Intel Xeon).", "Our DFT code, r²SCAN single point with band energies (16 atoms, 49 k-points, bands at 4 k-points): 15 s on 4 vCPUs (Intel Xeon).", "Our DFT code, r²SCAN DFPT Γ-point phonons, permittivity and Born charges with their ground state (16 atoms, 49 k-points, 200-point k-mesh for the density and further k-points of its own for the field's response): 2.6 min on 16 vCPUs (Intel Xeon).", "pydefect, finite-size charge corrections, 74 runs: 2 to 5 s each on 4 vCPUs, summing to 3.5 min.", "Its runs, timed or not, include those on the perfect crystal, and any on an element, but not those behind its hull of competing phases."]}}